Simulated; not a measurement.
{"formula": "SrVO3", "space_group": "P2_1/m", "property": "surface energy and band edges", "of": {"face": "(0 0 1)", "termination": "O, with Sr at 0.61 Å beneath it as cut"}, "method": {"name": "r²SCAN+U (U = 1 eV on V) on a slab, with HSE06 for the band edges that are marked so", "program": "dft", "known_error": "Magnets with a gap are untested, and on ten faces of other crystals ionisation energies were on average 0.8 eV too low in r²SCAN and 0.4 eV off in HSE06, and up to 1.7 and 1.1 too low. No slab in those tests had a U."}, "notes": ["The slab was started in the crystal's magnetic order, and no other was tried at the face.", "The band edges are the crystal's own, and leave out the face's states in the gap.", "The moments are sizes, for each element's outermost atoms, however deep those lie. Each is within a sphere whose radius is about 0.4 of its atom's shortest bond, so a change in that bond at the face changes the value by that alone.", "The cut breaks 8.5 Sr–O (2.48 Å) bonds per nm², for the two new faces together.", "In the slab's middle, the orbitals that have a U started from the crystal's own filling. Near its faces they went on from a thinner slab's, which had started from that too. The free atoms were slightly shaken. The outer ions' other fillings weren't searched, and one may lie lower.", "The slab is bare and stoichiometric. A learned potential (PET-OMat) chose its cut and starting positions, from which r²SCAN+U relaxed it, with its middle held. A reconstruction may have been missed.", "The remaining notes are on the crystal's structure and ground state.", "r²SCAN+U can choose the wrong magnetic order, or give one to a crystal that really has none.", "A U can give moments to a compound with one d electron that really has none, as it does the metal SrVO₃, and VO₂, whose ions really pair."], "caution": "Some of these results are doubtful; see the notes after them.", "structure": {"cell": {"a": 5.842, "b": 4.006, "c": 6.907, "beta": 110.38}, "sites": [["Sr", "2e", 0.0145, 0.25, 0.2623], ["V", "2e", 0.4976, 0.25, 0.8392], ["O", "2e", 0.2082, 0.25, 0.6437], ["O", "2e", 0.5169, 0.25, 0.1178], ["O", "2e", 0.7943, 0.25, 0.8355]], "relaxed_in": "r²SCAN+U (U = 1 eV on V)", "starting_structure": "a calculated one from the Open Quantum Materials Database", "slab": {"atoms": 30, "thickness_A": 19.4, "surface_cell": {"a": 4.01, "b": 5.84, "gamma": 90.0}}}, "values": {"surface_energy_J_per_m2": 0.46, "ionisation_energy_eV": 3.74, "electron_affinity_eV": 2.62, "ionisation_energy_hse06_eV": 4.69, "electron_affinity_hse06_eV": 2.13, "gap_at_face_eV": 1.01, "filled_surface_states_above_valence_top_eV": 0.12, "tensile_surface_stress_averaged_over_directions_N_per_m": 0.2, "outer_atoms_move_out_from_slab_middle_A": {"O": -0.1}, "moment_within_spheres_of_topmost_atoms_μB": {"V": 0.74}, "their_moment_within_spheres_in_the_crystal_μB": {"V": 0.75}}, "ground_state": {"method": "r²SCAN+U", "program": "dft", "energy_above_hull_meV_per_atom": 24, "magnetic_order": "ferromagnetic", "kind_of_order_is_decided_in_this_method": false}, "notes_on_the_results": {"notes": ["In HSE06 the crystal and the slab may have their open shells in different states, so its band edges are less sure.", "The remaining notes are on the crystal's structure and ground state.", "The crystal lies 24 meV per atom above another structure of this formula, one built by analogy with a form of CaVO₃, in space group Cmmm.", "Another structure of this formula, a measured one (COD 1512117) in space group Pm-3m, lies 12 meV per atom below the crystal.", "The magnetic order is undecided, since the lowest states are too close to rank with confidence.", "The gap depends on the order: in r²SCAN+U and on the same k-points, another state, with opposed spins and no net moment, has a gap that is 0.08 eV wider."]}, "run_times": {"this_property": ["The learned potential PET-OMat, first guess at the structure, which DFT may not use (10 atoms): 9 s on 4 vCPUs (AMD EPYC).", "The learned potential PET-OMat, screening and relaxations of candidate slabs, 3 runs (at most 96 atoms): from 52 s (1 face) to 4.1 min (13 faces) on 16 vCPUs (AMD EPYC), summing to 6.8 min.", "r²SCAN+U relaxation in a fixed cell, 9 runs (spin-polarised): from 17 s (10 atoms, 72 k-points, 6 steps) to 2.5 min (60 atoms, 9 k-points, cell with vacuum, 7 steps) on 16 vCPUs (AMD EPYC), summing to 7.8 min.", "r²SCAN+U single point, 4 runs (spin-polarised): from 9 s (10 atoms, 80 k-points) to 29 s (20 atoms, 9 k-points, cell with vacuum) on 4 vCPUs (AMD EPYC), summing to 57 s.", "r²SCAN+U single point, 8 runs (spin-polarised, cell with vacuum): from 16 s (30 atoms, 6 k-points) to 46 s (60 atoms, 9 k-points) on 16 vCPUs (AMD EPYC), summing to 4.0 min.", "r²SCAN+U single point with band energies, 3 runs (spin-polarised, cell with vacuum): from 80 s (30 atoms, 20 k-points, bands at 46 k-points) to 2.1 min (50 atoms, 12 k-points, bands at 29 k-points) on 16 vCPUs (AMD EPYC), summing to 5.4 min.", "r²SCAN+U single point with band energies (10 atoms, 48 k-points, bands at 1 k-point, spin-polarised): 7 s on 4 vCPUs (AMD EPYC).", "HSE06 single point with band energies (10 atoms, 48 k-points, bands at 3 k-points, spin-polarised): 39 s on 16 vCPUs (Intel Xeon).", "HSE06 single point, 3 runs (spin-polarised, cell with vacuum): from 9.2 min (20 atoms, 9 k-points) to 26 min (40 atoms, 4 k-points) on 16 vCPUs, summing to 51 min.", "Together these used 20 vCPU-hours.", "These runs were for 3 cuts of its faces together."]}}